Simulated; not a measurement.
{"formula": "Ag2InGaTe4", "space_group": "I-4", "property": "surface energy and band edges", "of": {"face": "(1 0 1)", "terminations": ["Te, with In at 0.64 Å beneath it as cut", "Ag, with Te at 0.81 Å and Ag at 1.42 Å beneath it as cut"]}, "method": {"name": "r²SCAN+rVV10 on a slab, with HSE06 for the band edges that are marked so", "program": "dft", "known_error": "In our tests on ten faces, ionisation energies were on average 0.4 eV off in HSE06 and 0.8 in r²SCAN, and up to 1.1 and 1.7 too low (MgO), and seven faces' affinities 0.3 and 0.4 eV off on average, and up to 0.9 and 1.2; the surface energy is untested."}, "notes": ["Those differ slightly, which adds to the error of any difference between the runs, and can by itself fail a check.", "The cut breaks 6.7 Ag–Te (2.76 to 2.78 Å) and 2.2 In–Te (2.80 Å) bonds per nm², for the two new faces together.", "The slab's two sides differ, so its energy and stress are their means, and any pair of numbers is in the order of the terminations.", "The slab is bare and stoichiometric. A learned potential (PET-OMat) chose its cut and starting positions, from which r²SCAN+rVV10 relaxed it, with its middle held. A reconstruction may have been missed.", "The remaining notes are on the crystal's structure and ground state.", "r²SCAN+rVV10 puts Cu's and Ag's filled d levels too high, so such a compound's gap is typically 0.6 to 1.1 eV too narrow, and can close.", "With spin–orbit coupling a gap in r²SCAN+rVV10 is usually too narrow, so it needn't be nearer the real one than the gap without."], "caution": "Some of these results are doubtful; see the notes after them.", "structure": {"cell": {"a": 6.398, "c": 12.418}, "sites": [["Ag", "2a", 0, 0, 0], ["Ag", "2c", 0, 0.5, 0.25], ["In", "2b", 0, 0, 0.5], ["Ga", "2d", 0, 0.5, 0.75], ["Te", "8g", 0.2373, 0.2573, 0.8697]], "relaxed_in": "r²SCAN+rVV10", "starting_structure": "a calculated one from the Materials Project", "slab": {"atoms": 32, "thickness_A": 22.8, "surface_cell": {"a": 6.4, "b": 7.68, "gamma": 114.6}}}, "values": {"mean_surface_energy_J_per_m2": 0.42, "ionisation_energy_eV": [5.17, 5.09], "electron_affinity_eV": [4.48, 4.4], "ionisation_energy_hse06_eV": [5.43, 5.33], "electron_affinity_hse06_eV": [4.29, 4.2], "mean_tensile_surface_stress_averaged_over_directions_N_per_m": 0.1, "outer_atoms_move_out_from_slab_middle_A": [{"Te": -0.06}, {"Ag": -1.11}]}, "ground_state": {"method": "r²SCAN+rVV10", "program": "dft", "energy_above_hull_meV_per_atom": 2, "magnetic_order": "none"}, "notes_on_the_results": {"notes": ["Relaxing forms new Ag–Ag bonds of 2.96 Å.", "It moves Ag atoms by up to 1.4 Å, so the values are of a face that has rearranged, and may no longer end as it was cut.", "The values leave out spin–orbit coupling, which takes the crystal's gap from 0.69 to 0.50 eV, and can move both band edges.", "Another cut of this face gives 0.41 J/m², as the mean of its two sides."]}, "run_times": {"this_property": ["The learned potential PET-OMat, first guess at the structure, which DFT may not use (8 atoms): 6 s on 4 vCPUs (AMD EPYC).", "The learned potential PET-OMat, screening and relaxations of candidate slabs, 3 runs (at most 128 atoms): from 43 s (1 face) to 5.3 min (14 faces) on 16 vCPUs, summing to 7.4 min.", "r²SCAN+rVV10 single point, 28 runs: from 19 s (16 atoms, 96 k-points) to 2.9 min (64 atoms, 36 k-points, cell with vacuum) on 16 vCPUs, summing to 30 min.", "r²SCAN+rVV10 single point, 3 runs (8 atoms): from 27 s (128 k-points) to 36 s (150 k-points) on 4 vCPUs (AMD EPYC), summing to 94 s.", "r²SCAN+rVV10 relaxation in a fixed cell, 9 runs (cell with vacuum): from 40 s (24 atoms, 12 k-points, 5 steps) to 3.5 min (48 atoms, 8 k-points, 14 steps) on 16 vCPUs, summing to 15 min.", "r²SCAN+rVV10 single point with band energies, 4 runs (cell with vacuum): from 90 s (32 atoms, 20 k-points, bands at 20 k-points) to 4.7 min (64 atoms, 15 k-points, bands at 17 k-points) on 16 vCPUs (AMD EPYC), summing to 9.9 min.", "r²SCAN+rVV10 single point with band energies (8 atoms, 75 k-points, bands at 1 k-point): 12 s on 4 vCPUs (AMD EPYC).", "HSE06 single point (8 atoms, 75 k-points): 14 s on 16 vCPUs (AMD EPYC).", "HSE06 single point, 4 runs: from 1.9 min (8 atoms, 75 k-points) to 19 min (24 atoms, 9 k-points, cell with vacuum) on 16 vCPUs, summing to 41 min.", "HSE06 single point, 2 runs (48 atoms, cell with vacuum): 30 min (4 k-points) and 43 min (6 k-points) on 32 vCPUs (AMD EPYC).", "r²SCAN+rVV10 relaxation in a fixed cell (64 atoms, 9 k-points, cell with vacuum, 14 steps): 84 min on 16 vCPUs (AMD EPYC).", "r²SCAN+rVV10 single point (64 atoms, 16 k-points, cell with vacuum): 14 min on 16 vCPUs (AMD EPYC).", "r²SCAN+rVV10 single point with band energies (64 atoms, 16 k-points, bands at 14 k-points, cell with vacuum): 40 min on 16 vCPUs (AMD EPYC).", "Together these used 104 vCPU-hours.", "These runs were for 6 cuts of its faces together."]}}